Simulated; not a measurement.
{"formula": "KNaRhCl6", "space_group": "P312", "property": "magnetic ordering temperature, exchange couplings and magnons", "method": {"name": "r²SCAN+rVV10 fit to collinear orders' energies, with a classical Monte Carlo", "program": "The DFT code and UppASD 6.0.2", "known_error": "On insulators in our tests, it came within a quarter of the measured ordering temperature for 8 of 17, and was mostly too high."}, "notes": ["The couplings are from the energies of collinear orders, with the relaxed crystal held. 14 runs were made, in cells of up to 36 atoms. The k-meshes have 45 to 108 points.", "The Curie–Weiss temperature is much rougher than an ordering temperature, and can have the wrong sign where couplings compete.", "A coupling's neighbours are the number of such pairs that an atom of its first site has, on average.", "With the same couplings, quantum spins S would have mean-field and Curie–Weiss temperatures (S + 1)/S times as large as these classical ones.", "The remaining notes are on the crystal's structure and ground state.", "Without a U, the gap in r²SCAN+rVV10 of a compound with moments on an open d shell can be several times too narrow.", "r²SCAN+rVV10 can choose the wrong magnetic order, or give one to a crystal that really has none."], "caution": "Some of these results are doubtful; see the notes after them.", "structure": {"cell": {"a": 6.731, "c": 6.266}, "sites": [["K", "1a", 0, 0, 0], ["Na", "1d", "1/3", "2/3", 0.5], ["Rh", "1f", "2/3", "1/3", 0.5], ["Cl", "6l", 0.3897, 0.047, 0.7144]], "relaxed_in": "r²SCAN+rVV10", "starting_structure": "a calculated one from the Alexandria database"}, "values": {"neel_temperature_K": 15, "mean_field_temperature_K": 34, "curie_weiss_temperature_K": -4.1, "model_keeps_the_order": true, "magnon_bandwidth_meV": 21, "fastest_magnon_speed_km_per_s": 9.2, "slowest_magnon_speed_km_per_s": 3.4, "mean_spins_with_what_they_induce_μB": {"Rh": 1.0}, "chief_couplings": [{"pair": "Rh–Rh", "distance_Å": 6.27, "neighbours": 2, "spins": "opposed", "J_meV": -3.76}, {"pair": "Rh–Rh", "distance_Å": 6.73, "neighbours": 6, "spins": "parallel", "J_meV": 0.63}, {"pair": "Rh–Rh", "distance_Å": 9.2, "neighbours": 6, "spins": "opposed", "J_meV": 0.23}, {"pair": "Rh–Rh", "distance_Å": 9.2, "neighbours": 6, "spins": "opposed", "J_meV": 0.22}]}, "ground_state": {"method": "r²SCAN+rVV10", "program": "dft", "energy_above_hull_meV_per_atom": 84, "magnetic_order": "antiferromagnetic"}, "notes_on_the_results": {"notes": ["They are fitted to E = −Σ J e·e over pairs of unit vectors, so a positive J favours parallel spins. There are 4 couplings, out to 9.2 Å, which take in those of longer bonds. The fit misses the energies by 0.12 meV per spin, where those energies span 9.3 meV per spin. So large a misfit could hide weak couplings that matter, so the results are rough. In this method it is a metal, whose couplings can reach much further than these cells show, so the fit is rougher than an insulator's.", "All of one atom's couplings add up to: Rh +8.67 meV. In such a sum each counts as positive where it favours this order. In the model, parallel spins lie 4.9 meV per spin above this order, with the structure held.", "In the model this order is stable against every small turn, so no spiral, canting or other order lies lower.", "Moments this small change their size as they turn, which the model leaves out, so the temperatures may be wrong by a factor of two or more.", "The magnons are from linear spin-wave theory without anisotropy. The higher magnons would be broadened by the electrons' spin flips. The model holds these small moments at a fixed size, so its magnons may be far off.", "The remaining notes are on the crystal's structure and ground state.", "The Rh ions lie on a symmetry axis and, by a rough count from the net moment, may have their d level partly filled. Uniform strains that split it led to no clearly lower state, but no run started from a Jahn–Teller distortion that alternates from ion to ion. So r²SCAN+rVV10 could have missed a gap that needs such a distortion, or an order of the orbitals or charges.", "The ground state leaves out spin–orbit coupling, which is strong on Rh, and can change or remove the moments, and with them the order and any gap."]}, "run_times": {"this_property": ["r²SCAN+rVV10 single point, 14 runs (spin-polarised): from 15 s (18 atoms, 108 k-points) to 3.4 min (36 atoms, 54 k-points) on 16 vCPUs (Intel Xeon), summing to 14 min.", "UppASD, classical Heisenberg Monte Carlo temperature scan with the model's ground state and spin waves (2 spins and 20 couplings per cell, supercells of some thousands of spins): 17 s on 16 vCPUs (AMD EPYC).", "Together these used 3.8 vCPU-hours."]}}